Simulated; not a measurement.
{"formula": "Ca4Mg3Ga", "space_group": "P4/mmm", "property": "Bader charges", "method": {"name": "r²SCAN, with Bader's analysis of the density", "program": "our DFT code", "known_error": "In our tests on over 100 crystals, our DFT code's and VASP's mean charges of an element differed by 0.01 e in the median, and by about 0.3 e at most, in perchlorates, where our DFT code's match a calculation with all the electrons."}, "notes": ["Sites are numbered by element in the order of the structure's list, and are given only where an element's atoms differ by 0.05 e or more.", "A Bader charge is not an oxidation state: in a salt it's usually smaller, and in an alloy it also counts how the atoms share the space.", "Our own script averages the atoms' charges, and gives any maximum of the density on a bond between two like atoms of a non-metal or metalloid to those atoms.", "Electrons between the atoms, as in an electride, count as an atom's unless the density has a maximum there."], "structure": {"cell": {"a": 3.829, "c": 15.986}, "sites": [["Ca", "2g", 0, 0, 0.1303], ["Ca", "2g", 0, 0, 0.3928], ["Mg", "1c", 0.5, 0.5, 0], ["Mg", "2h", 0.5, 0.5, 0.2602], ["Ga", "1d", 0.5, 0.5, 0.5]], "relaxed_in": "r²SCAN", "starting_structure": "a calculated one from the Alexandria database"}, "values": {"mean_charges_e": {"Ca": 1.23, "Mg": -1.06, "Ga": -1.72}, "charges_of_unlike_sites_e": {"Ca1": 1.19, "Ca2": 1.26, "Mg1": -1.19, "Mg2": -1.0}, "mean_basin_volumes_Å3": {"Ca": 17.4, "Mg": 41.5, "Ga": 40.4}}, "ground_state": {"method": "r²SCAN", "program": "our DFT code", "energy_above_hull_meV_per_atom": 52, "magnetic_order": "none"}, "run_times": {"this_property": ["Our DFT code, r²SCAN single point with Bader charges (8 atoms, 392 k-points): 14 s on 4 vCPUs (AMD EPYC)."]}}